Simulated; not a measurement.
{"formula": "FeCo3", "space_group": "P-1", "property": "magnetocrystalline anisotropy and orbital moments", "method": {"name": "r²SCAN with spin–orbit coupling, in the projected form, by second variation, summed by tetrahedra, without the spins' canting", "program": "dft", "known_error": "On 20 ferromagnetic metals in our tests, given their measured structures and orders, it had the measured easy direction for 16 and the anisotropy constant within a factor of two for 10, but another order can reverse its sign. r²SCAN has no unique form for spins that can tilt. On 60 random magnets with small cells, in the DFT code but with smearing, older PAW data and coarser k-meshes, the spin–orbit part in its multicollinear form, which we trust less, differed from the projected form's by a median of 21%, and had the other sign for 6."}, "notes": ["The anisotropy field is 2K/M, the magnetic hardness is √(K/μ₀M²), and the bound on the energy product is for a coercivity as large as that field.", "The anisotropy is for 0 K, and includes the dipolar energy. We haven't tested the orbital moments against measurements.", "An element's sites are numbered as they come in the structure.", "The remaining notes are on the crystal's structure and ground state.", "r²SCAN puts the magnetic metals Cr, Fe and Co too low in energy beside many of their compounds, so one that has been made can seem unstable, most of all where that element is among its competing phases.", "r²SCAN can give a metal moments that are too large, or that the real one lacks, and can choose the wrong order."], "structure": {"cell": {"a": 4.669, "b": 4.673, "c": 4.674, "alpha": 117.03, "beta": 95.06, "gamma": 95.4}, "sites": [["Fe", "2i", 0.1276, 0.3115, 0.0639], ["Co", "2i", 0.1263, 0.8129, 0.5628], ["Co", "2i", 0.3743, 0.9406, 0.1884], ["Co", "2i", 0.3746, 0.4369, 0.6892]], "relaxed_in": "r²SCAN", "starting_structure": "a calculated one from the Alexandria database"}, "values": {"anisotropy_constant_MJ_per_m3": 0.19, "anisotropy_energy_meV_per_magnetic_atom": 0.014, "easy_axis": "[0.11 1 0.37]", "hard_axis": "[1 0.09 0.62]", "direction_is_clear_of_the_k_point_error": true, "anisotropy_field_T": 0.22, "magnetic_hardness_parameter": 0.22, "bound_on_the_energy_product_kJ_per_m3": 350, "spin_magnetisation_T": 2.23, "orbital_moments_μB": {"spins along [0.11 1 0.37]": {"Fe": 0.052, "Co1": 0.072, "Co2": 0.074, "Co3": 0.074}, "spins along [−0.49 0.11 1]": {"Fe": 0.053, "Co1": 0.07, "Co2": 0.074, "Co3": 0.073}}}, "ground_state": {"method": "r²SCAN", "program": "dft", "energy_above_hull_meV_per_atom": 22, "magnetic_order": "ferromagnetic"}, "notes_on_the_results": {"notes": ["Spin–orbit coupling is added to the collinear state by second variation. In r²SCAN the spin moments within atomic spheres are Fe 2.95, Co1 2.01, Co2 2.04, Co3 2.02 μB. The magnetic atoms are taken to be those of Fe, Co1, Co2 and Co3.", "The easiest direction is [0.11 1 0.37]. Spins along [−0.49 0.11 1] cost 0.0135 meV per magnetic atom more, and along [1 0.09 0.62], the hardest, 0.0200. The barrier between the first two is K = 0.194 MJ/m³, to within about 0.025 from the k-points and how they are summed.", "In meV per magnetic atom, the energy along [−0.49 0.11 1] less that along [0.11 1 0.37] is made of +0.0125 from spin–orbit coupling in second variation with smearing, +0.0002 from removing the smearing and +0.0008 from the dipolar fields between the atoms (without a sample's shape). Half the change in each element's spin–orbit energy is Fe −0.0040, Co +0.0164. That splits what two elements cause together equally between them, and would add up to the first part if second order were exact.", "Orbital moments are means over a site's atoms, projected on orthogonalised (Löwdin) atomic orbitals, in second variation, and positive where parallel to the atom's spin.", "The dipolar part is summed over the spin density of the run without spin–orbit coupling. It leaves out each atom's field on itself, taking an atom to be all the points that lie nearest to it.", "In its projected form, r²SCAN sees the spin density only along the direction that is being tested, so a tilt of the spins away from that direction has no exchange field. Symmetry lets the spins cant when they lie along some of these directions. The projected form leaves out the energy of that canting, which can exceed the whole anisotropy, and reverse its sign.", "The finest k-mesh has 3,840 points. The directions' energies are summed on it by tetrahedra, which have no smearing but converge more slowly with the k-mesh. The density, the spin and orbital moments and the elements' shares have a Gaussian smearing of 0.1 eV. The PAW data and the cutoff, of 561 eV, are the defaults of the DFT code."]}, "run_times": {"this_property": ["r²SCAN single point (8 atoms, 480 k-points, spin-polarised): 67 s on 8 vCPUs (Intel Xeon).", "NumPy and SciPy, dipolar sum over the spin density: 4 s on 8 vCPUs (Intel Xeon).", "r²SCAN single point with force-theorem magnetic anisotropy, continued from the converged state (8 atoms, 480 k-points, 3,840-point k-mesh for the non-self-consistent bands, spin-polarised): 15 min on 8 vCPUs (Intel Xeon).", "Together these used 2.2 vCPU-hours."]}}